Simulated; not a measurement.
{"formula": "RuO3", "space_group": "P6_322", "property": "electron–phonon coupling and superconductivity", "method": {"name": "Harmonic phonons and their coupling to the electrons by linear response in r²SCAN, without spin–orbit coupling, and then the isotropic Eliashberg equations, with an assumed μ* of 0.13, the conventional value (arXiv:cond-mat/9604124), which we take at the phonons' root mean square energy", "program": "dft", "known_error": "In our tests on 39 superconductors it gave 0.3 to 5.5 times the measured transition temperature, and typically 1.3 times, on 20 its λ was typically 1.5 times the value inferred from experiment, and a few metals that hardly superconduct, or don't, got transitions of up to 12 K."}, "notes": ["The mesh of phonons stands for a supercell 13 Å wide. The electrons' smearing of 0.4 eV, with which the phonons were calculated, can hide a weak charge-density wave. For the sums over the Fermi surface, the phonons and their coupling were interpolated onto a much denser mesh.", "A transition temperature of zero means that none was found down to 0.1 K."], "caution": "Some of these results are doubtful; see the notes after them.", "values": {"electron_phonon_coupling_lambda": 0.26, "lambda_by_the_element_that_moves": {"Ru": 0.07, "O": 0.19}, "three_lowest_branches_share_of_lambda_percent": 12, "most_strongly_coupled_share_of_the_zone_that_gives_half_of_lambda_percent": 42, "superconducting_temperature_K": 0.0, "superconducting_temperature_at_other_mu_star_K": {"0.10": 0, "0.16": 0}, "superconducting_temperature_anisotropic_K": 0.0, "sommerfeld_coefficient_with_phonon_enhancement_mJ_per_K2_per_mol_of_formula_units": 3.7, "states_of_both_spins_at_fermi_level_per_eV_per_atom": 0.31, "plasma_energy_eV": 2.4, "root_mean_square_fermi_speed_1e6_m_per_s": 0.27, "coupling_weighted_logarithmic_mean_phonon_energy_meV": 44, "coupling_weighted_root_mean_square_phonon_energy_meV": 53, "lambda_times_mean_square_phonon_energy_meV2": 720, "phonon_energy_below_which_half_of_lambda_lies_meV": 49, "highest_phonon_energy_meV": 99}, "structure": {"cell": {"a": 4.721, "c": 4.34}, "sites": [["Ru", "2c", "1/3", "2/3", 0.25], ["O", "6g", 0.35, 0, 0]], "relaxed_in": "r²SCAN", "starting_structure": "a calculated one from the Alexandria database"}, "ground_state": {"method": "r²SCAN", "program": "dft", "energy_above_hull_meV_per_atom": 79, "magnetic_order": "none"}, "notes_on_the_results": {"notes": ["The density of states is averaged over much less than 0.1 eV, and a mean over that range differs from it.", "With an eighth of the points on the mesh for the Fermi surface, λ comes out 3% higher. The full mesh's density of states is within 3% of the converged one. The phonons' own mesh wasn't refined. The phonons were calculated directly at none of the wavevectors that would double the primitive cell, so an instability there could be missed."]}, "run_times": {"this_property": ["r²SCAN single point (8 atoms, 150 k-points): 3 s on 4 vCPUs (AMD EPYC 9R45).", "r²SCAN single point (8 atoms, 1,452 k-points): 7 s on 16 vCPUs (Intel Xeon).", "r²SCAN relaxation (8 atoms, 576 k-points, 2 steps): 8 s on 4 vCPUs (Intel Xeon 6975P-C).", "r²SCAN DFPT electron–phonon coupling with its ground state, Boltzmann resistivity and Eliashberg equations (8 atoms, 9×9×9 k-mesh, 3×3×3 q-mesh, 20×20×20 fine k- and q-mesh): 7.2 min on 60 vCPUs (Intel Xeon).", "Together these used 7.2 vCPU-hours."]}}